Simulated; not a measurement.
{"formula": "NbV6W2", "space_group": "P-1", "property": "magnetic ground state among collinear orders", "method": {"name": "r²SCAN", "program": "dft", "known_error": "On metals of V to Ni other than oxides and halides in our tests, it told rightly whether a magnet has a net moment or is an antiferromagnet in 82 of 96, made strong magnets' net moments 14% too large on average, and gave moments to 13 of 22 that have no magnetic order. Its competing phases and elements may have used any of our builds. Put on one zero, their energies agreed within 0.13 meV per atom in nine of ten, but about one magnetic run in fifty ended in another state."}, "notes": ["The moments are spins alone, and a site's is that within a sphere whose radius is about 0.4 of its atom's shortest bond.", "A label such as V1 counts that element's sites, in the structure's order.", "The values with spin–orbit coupling rest on a further run, with no atom moved and the spins started along c. All the others leave it out.", "Plain r²SCAN's moments in the antiferromagnetic metals that we tested were about right where the measured ones are large, but 1 to 2 μB too high where those are about 2 μB or less. Plain r²SCAN also gives moments, small or large, to many metals that have no magnetic order."], "caution": "Some of these results are doubtful; see the notes after them.", "structure": {"cell": {"a": 2.721, "b": 6.639, "c": 7.441, "alpha": 79.64, "beta": 89.95, "gamma": 82.2}, "sites": [["Nb", "1a", 0, 0, 0], ["V", "2i", 0.2141, 0.3414, 0.1103], ["V", "2i", 0.3254, 0.0017, 0.6634], ["V", "2i", 0.4463, 0.6615, 0.2232], ["W", "2i", 0.1073, 0.6698, 0.5574]], "relaxed_in": "r²SCAN", "starting_structure": "a calculated one from the Alexandria database"}, "values": {"magnetic_order": "antiferromagnetic", "kind_of_order_is_decided_in_this_method": true, "net_moment_μB_per_formula_unit": 0.0, "site_moments_μB": {"V1": [0.68, -0.68], "V2": [0.69, -0.69], "V3": [0.76, -0.76], "W": [0.03, -0.03]}, "with_spin_orbit": {"sizes_of_spin_moments_μB": {"V": 0.71}}, "without_it_on_the_same_k_points": {"sizes_of_spin_moments_μB": {"V": 0.72}}, "list_of_orders": [{"order": "the ground state's order (spins opposed in none of the V1–V1 pairs at 2.54 Å, all of the V1–V3 pairs at 2.57 Å, all of the V2–V2 pairs at 2.59 Å and all of the V1–V3 pairs at 2.60 Å)", "energy_meV_per_magnetic_atom": -4.9}, {"order": "spins opposed in all of the V1–V1 pairs at 2.54 Å, none of the V1–V3 pairs at 2.57 Å, all of the V2–V2 pairs at 2.59 Å and all of the V1–V3 pairs at 2.60 Å (0.4 μB on V)", "energy_meV_per_magnetic_atom": -1.6}, {"order": "spins opposed in none of the V1–V1 pairs at 2.54 Å, all of the V1–V3 pairs at 2.57 Å, none of the V2–V2 pairs at 2.59 Å and none of the V1–V3 pairs at 2.60 Å (0.2 to 0.5 μB on V)", "energy_meV_per_magnetic_atom": -0.8}, {"order": "parallel spins (0.1 μB on V)", "energy_meV_per_magnetic_atom": 0}]}, "ground_state": {"method": "r²SCAN", "program": "dft", "energy_above_hull_meV_per_atom": 64}, "notes_on_the_results": {"notes": ["By their coarse meshes of k-points, the list's energies can be several meV off.", "Spins are opposed in all of the V1–V3 pairs at 2.57 Å and in all of the V2–V2 pairs at 2.61 Å.", "This is the lowest state found from 44 collinear starts. The list's distances and energies, per V, are from rougher runs with fewer k-points, on the structure relaxed from parallel spins. With the two compared states relaxed and with the full k-points, this state lies 7.8 meV per V below parallel spins. The list leaves out further states, from −0.6 up."]}}